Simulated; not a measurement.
{"formula": "InSBr", "space_group": "P3m1", "property": "effective masses", "method": {"name": "r²SCAN+rVV10 without spin–orbit coupling or phonons, as the bare bands' conductivity masses, averaged over each edge's carriers at 300 K", "program": "The DFT code and BoltzTraP2 26.3.1", "known_error": "In our tests against HSE06 with spin–orbit coupling, r²SCAN's mean masses were 8% off for the electrons of 12 semiconductors and 13% off for the holes of nine, which were mostly too light."}, "notes": ["A carrier's mass is the harmonic mean over directions.", "The distance to the next band is the least at one k-point, among the states within 0.1 eV of the edge.", "Spin–orbit coupling on its heavy atoms can change the masses markedly.", "Coordinates of k are in the reciprocal axes of the conventional cell.", "The remaining notes are on the crystal's structure and ground state.", "The gap in r²SCAN+rVV10 is typically 20 to 30% too narrow, by our tests."], "structure": {"cell": {"a": 3.834, "c": 6.15}, "sites": [["In", "1a", 0, 0, 0], ["S", "1b", "1/3", "2/3", 0.1959], ["Br", "1c", "2/3", "1/3", 0.7019]], "relaxed_in": "r²SCAN+rVV10", "starting_structure": "a calculated one from the Alexandria database"}, "values": {"electron_mass_mₑ": 0.45, "electron_masses_by_direction_mₑ": {"in the ab plane": 0.38, "along c": 0.72}, "electron_density_of_states_mass_mₑ": 0.6, "effective_density_of_conduction_states_at_300_K_per_cm3": 1.2e+19, "conduction_bottom_at": "Γ", "distance_to_the_next_conduction_band_eV": 2.2, "hole_mass_mₑ": 1.2, "hole_masses_by_direction_mₑ": {"in the ab plane": 4.0, "along c": 0.5}, "hole_density_of_states_mass_mₑ": 4.0, "effective_density_of_valence_states_at_300_K_per_cm3": 2e+20, "valence_top_at": "near k = (0.06, 0.03, 0)", "distance_to_the_next_valence_band_eV": 0.05}, "ground_state": {"method": "r²SCAN+rVV10", "program": "dft", "energy_above_hull_meV_per_atom": 0, "magnetic_order": "none"}, "run_times": {"this_property": ["r²SCAN+rVV10 single point with band energies, 6 runs (3 atoms, 144 k-points): from 5 s (bands at 1 k-point) to 10 s (bands at 320 k-points) on 4 vCPUs (Intel Xeon), summing to 47 s.", "BoltzTraP2, band interpolation and Boltzmann transport (3 atoms, 4 bands, 611 irreducible k-points): 18 s on 4 vCPUs (AMD EPYC).", "Together these used 4.3 vCPU-minutes."]}}